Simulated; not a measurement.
{"formula": "KBi(CO3)2", "space_group": "C2/c", "property": "Bader charges", "method": {"name": "r²SCAN, with Bader's analysis of the density", "program": "our DFT code", "known_error": "In our tests on over 100 crystals, our DFT code's and VASP's mean charges of an element differed by 0.01 e in the median, and by about 0.3 e at most, in perchlorates, where our DFT code's match a calculation with all the electrons."}, "notes": ["A Bader charge is not an oxidation state: in a salt it's usually smaller, and in an alloy it also counts how the atoms share the space.", "Our own script averages the atoms' charges, and gives any maximum of the density on a bond between two like atoms of a non-metal or metalloid to those atoms.", "The values leave out spin–orbit coupling.", "The remaining notes are on the crystal's structure and ground state.", "With spin–orbit coupling a gap in r²SCAN is usually too narrow, so it needn't be nearer the real one than the gap without."], "values": {"mean_charges_e": {"K": 0.89, "Bi": 2.15, "C": 2.34, "O": -1.29}, "mean_basin_volumes_Å3": {"K": 19.5, "Bi": 17.5, "C": 3.2, "O": 15.9}}, "structure": {"cell": {"a": 8.684, "b": 9.803, "c": 7.127, "beta": 113.46}, "sites": [["K", "4e", 0, 0.1321, 0.25], ["Bi", "4e", 0, 0.5966, 0.25], ["C", "8f", 0.2337, 0.3868, 0.2754], ["O", "8f", 0.0851, 0.3923, 0.1227], ["O", "8f", 0.1742, 0.2168, 0.6921], ["O", "8f", 0.2263, 0.0082, 0.6057]], "relaxed_in": "r²SCAN", "starting_structure": "a calculated one from the Alexandria database"}, "ground_state": {"method": "r²SCAN", "program": "our DFT code", "energy_above_hull_meV_per_atom": 0, "magnetic_order": "none"}, "notes_on_the_results": {"notes": ["The remaining notes are on the crystal's structure and ground state.", "Without spin–orbit coupling, a wide gap in r²SCAN of an oxide of Bi is typically within about 10% of the measured edge of absorption."]}, "run_times": {"this_property": ["Our DFT code, r²SCAN single point with Bader charges (20 atoms, 160 k-points): 12 s on 16 vCPUs (AMD EPYC)."]}}